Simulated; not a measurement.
{"formula": "Fe2Pt", "space_group": "C2/m", "property": "relaxed structure and formation energy", "method": {"name": "r²SCAN", "program": "dft", "known_error": "On magnetic metals in our tests, it missed measured formation enthalpies by 0.08 eV per atom and volumes by 2% on average. Its competing phases and elements may have used any of our builds. Put on one zero, their energies agreed within 0.13 meV per atom in nine of ten, but about one magnetic run in fifty ended in another state."}, "notes": ["A learned potential took the relaxation's first steps, and DFT finished it. No distortion of lower symmetry was looked for, except any that an order of spins or orbitals brings, so the crystal may be unstable against one.", "The values with spin–orbit coupling rest on a further run, with no atom moved and the spins started along c. All the others leave it out.", "The hull is built from a list of measured and predicted phases of these elements, in the same method. Most of those were relaxed by a learned potential and then loosely by DFT, which in a few left the potential's cell as it was.", "In our tests the cohesive energies of 22 transition metals missed by 0.4 eV per atom on average, and a compound carries its elements' errors in proportion.", "The states at the Fermi level are averaged over about 0.1 eV.", "A label such as Fe1 counts that element's sites, in the structure's order.", "The formation energy is relative to ferromagnetic bcc Fe and fcc Pt.", "r²SCAN puts the magnetic metals Cr, Fe and Co too low in energy beside many of their compounds, so one that has been made can seem unstable, most of all where that element is among its competing phases. In our tests, the formation energies of CoSb, Co₂P, Zr₂Co, HfCo₂, FeGe, FeSi and Cr₃Si lay about 0.1 to 0.2 eV per atom above measured ones, but those of Pt's alloys with Cr or Fe (CrPt₃, FePt, FePt₃ and Fe₃Pt) lay about as far below.", "r²SCAN can give a metal moments that are too large, or that the real one lacks, and can choose the wrong order."], "caution": "Some of these results are doubtful; see the notes after them.", "structure": {"cell": {"a": 8.542, "b": 3.619, "c": 5.457, "beta": 107.37}, "sites": [["Fe", "2a", 0, 0, 0], ["Fe", "2c", 0, 0, 0.5], ["Fe", "4i", 0.3349, 0, 0.1695], ["Pt", "4i", 0.3376, 0, 0.6781]], "relaxed_in": "r²SCAN", "before_relaxation": {"source": "a calculated one from the Alexandria database", "space_group": "C2/m", "cell": {"a": 9.234, "b": 2.892, "c": 6.409, "beta": 109.27}, "sites": [["Fe", "2a", 0, 0, 0], ["Fe", "2c", 0, 0, 0.5], ["Fe", "4i", 0.3422, 0, 0.1549], ["Pt", "4i", 0.3326, 0, 0.6867]]}}, "values": {"formation_energy_eV_per_atom": -0.208, "energy_above_hull_meV_per_atom": 43, "cohesive_energy_eV_per_atom": 5.21, "band_gap_eV": 0.0, "states_at_fermi_level_per_eV_per_atom": 0.61, "unenhanced_sommerfeld_coefficient_mJ_per_K2_per_mol_of_atoms": 1.45, "density_g_per_cm3": 12.66, "volume_Å3_per_atom": 13.42, "magnetic_order": "ferromagnetic", "kind_of_order_is_decided_in_this_method": true, "net_moment_μB_per_formula_unit": 6.42, "formation_energy_with_spin_orbit_eV_per_atom": -0.202, "band_gap_with_spin_orbit_eV": 0.0, "states_at_fermi_level_with_spin_orbit_per_eV_per_atom": 0.66, "dimensions_of_bonding": 3, "is_polar": false, "nearest_neighbours_Å": {"Fe–Pt": 2.61}, "neighbours": {"Fe1": "4 Pt at 2.61 Å and 8 Fe (4 at 2.63 and 4 at 2.73 Å) [cuboctahedron]", "Fe2": "6 Pt (4 at 2.64 and 2 at 2.75 Å) and 6 Fe (4 at 2.65 and 2 at 2.73 Å) [cuboctahedron]", "Fe3": "5 Pt at 2.62 to 2.77 Å and 7 Fe at 2.63 to 2.73 Å [cuboctahedron]", "Pt": "10 Fe at 2.61 to 2.77 Å and 2 Pt at 2.75 Å [cuboctahedron]"}, "lowest_mixture_of_other_formulas": [{"formula": "Fe3Pt", "space_group": "Pm-3n", "share_of_atoms": 0.667, "formation_energy_eV_per_atom": -0.207, "structure_is_from": "Alexandria"}, {"formula": "FePt", "space_group": "P4/mmm", "share_of_atoms": 0.333, "formation_energy_eV_per_atom": -0.341, "structure_is_from": "the Materials Project"}], "energy_above_that_mixture_meV_per_atom": 43}, "notes_on_the_results": {"notes": ["The crystal's relaxation moved far from the starting structure.", "Another structure of this formula, one from Alexandria in space group I4_1/amd, lies 9 meV per atom below the crystal. That structure has a formation energy of −0.217 eV per atom and 13.4 Å³ per atom, and is listed with 12 atoms in its primitive cell. On its own mesh of k-points, that structure's gap is zero in r²SCAN.", "The Fe₃Pt in the mixture lies 52 meV per atom below a measured form, which is in space group Pm-3m (COD 1523353)."]}, "run_times": {"relaxation_and_ground_state": ["The learned potential PET-OMat, first guess at the structure, which DFT may not use (6 atoms): 8 s on 4 vCPUs (AMD EPYC).", "r²SCAN single point, 10 runs (6 atoms): from 6 s (120 k-points, spin-polarised) to 17 s (576 k-points, spin-polarised, light settings) on 4 vCPUs (AMD EPYC), summing to 1.8 min.", "r²SCAN single point, 17 runs (spin-polarised): from 8 s (12 atoms, 288 k-points, light settings) to 43 s (12 atoms, 540 k-points) on 16 vCPUs, summing to 5.3 min.", "r²SCAN relaxation, 6 runs (spin-polarised): from 26 s (12 atoms, 252 k-points, 4 steps) to 58 s (6 atoms, 540 k-points, 17 steps) on 16 vCPUs (Intel Xeon), summing to 3.8 min.", "r²SCAN single point with band energies, 2 runs (6 atoms, 1,323 k-points, spin-polarised): 28 s (bands at 381 k-points) and 28 s (bands at 380 k-points) on 16 vCPUs (Intel Xeon).", "r²SCAN single point with density of states (6 atoms, 288 k-points, 2,304-point k-mesh for the density of states, spin-polarised): 20 s on 16 vCPUs (Intel Xeon).", "r²SCAN+SOC single point with density of states (6 atoms, 288 k-points, 2,304-point k-mesh for the density of states): 74 s on 16 vCPUs (Intel Xeon).", "Together these used 3.2 vCPU-hours."]}}